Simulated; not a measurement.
{"series": "Reduction of Ni(III) with 3 × L, at a net charge of 0, to Ni(II), with no proton", "what_changes": "the ligand L", "about": "These values are gathered from the members' own records, and the series may have further members that aren't given here. A pair of members is compared in the methods that have both. The methods disagree on it if two put it in opposite orders, each by more than any stated margin, and it's otherwise too close to tell if one is within that margin. Signs are counted likewise. A percentage is null where the mean size is within the margin. Agreement between methods doesn't show that they're right.", "quantities": [{"quantity": "standard potential against the hydrogen electrode, in V, with 12 outer waters", "methods_and_checks": ["Single points in def2-TZVPD and SMD water, with any CCSD(T) in a local approximation (DLPNO) and near its basis limit, on B3LYP-D4's structures and vibrations of the lowest forms that a learned potential proposed, at 25 °C. Any CCSD(T) has ωB97M-V's outer waters. All methods share their arrangements, which scatter by about 6 kJ/mol a solute, so small differences between members may be chance. Against 76 potentials that were measured, or follow from measured constants, ωB97M-V's values with 12 outer waters were 0.20 V off on average (34% of their mean size), with a mean error of +0.12. The other methods' average misses were: PBE0-D3(BJ) 0.19, r²SCAN-D4 0.31, CCSD(T) 0.08 (on 12). Between like-charged cases that differ only in the ion or the ligand, the 104 changes were off by 35% of their measured mean size, and 96% of the 83 of 0.2 V or more had the right sign. Within one oxidation state, the 46 changes were off by 14% of their measured mean size, and 100% of the 35 of 0.2 V or more had the right sign. The check of ωB97M-V, whose marks were 0.3 V, 50% and 85%, was passed."], "members": [{"member": "chloride", "note": "[NiCl₃(H₂O)₃] + e⁻ ⇌ [NiCl₃(H₂O)₃]⁻. Its record lists a doubt.", "ωB97M-V": 2.42, "PBE0-D3(BJ)": 2.3, "r²SCAN-D4": 1.72}, {"member": "fluoride", "note": "[NiF₃(H₂O)₃] + e⁻ ⇌ [NiF₃(H₂O)₃]⁻.", "ωB97M-V": 2.67, "PBE0-D3(BJ)": 2.62, "r²SCAN-D4": 1.97}, {"member": "peroxide", "note": "[Ni(HO₂)(H₂O₂)(O₂)(H₂O)₃] + e⁻ ⇌ [Ni(HO₂)₃(H₂O)₃]⁻. For a cluster of [Ni(HO₂)(H₂O₂)(O₂)(H₂O)₃]: Its O₂ has a spin population of 1.1 in ωB97M-V, and so is largely a radical. The centre's oxidation state is only formal. Its record lists a doubt.", "ωB97M-V": 0.61, "PBE0-D3(BJ)": 0.53, "r²SCAN-D4": 0.54}], "agreement": {"margin": 0.05, "all methods": {"on_each_member's_sign": {"agree": 3, "disagree": 0}, "on_each_pair's_order": {"agree": 3, "disagree": 0}}, "PBE0-D3(BJ) against ωB97M-V": {"on_each_member's_sign": {"agree": 3, "disagree": 0}, "on_each_pair's_order": {"agree": 3, "disagree": 0}, "mean_difference": -0.0833, "mean_absolute_difference_as_percent_of_the_mean_size": 4.4, "mean_absolute_difference_in_changes_between_members_as_percent_of_their_mean_size": 3.4}, "r²SCAN-D4 against ωB97M-V": {"on_each_member's_sign": {"agree": 3, "disagree": 0}, "on_each_pair's_order": {"agree": 3, "disagree": 0}, "mean_difference": -0.49, "mean_absolute_difference_as_percent_of_the_mean_size": 25.8, "mean_absolute_difference_in_changes_between_members_as_percent_of_their_mean_size": 30.6}}}, {"quantity": "standard potential against the hydrogen electrode, in V, with no outer waters", "methods_and_checks": ["Single points in def2-TZVPD and SMD water, with any CCSD(T) in a local approximation (DLPNO) and near its basis limit, on B3LYP-D4's structures and vibrations of the lowest forms that a learned potential proposed, at 25 °C. Each species' form was chosen by ωB97M-V, allowing for outer waters, and so needn't be its lowest without them, or in another method. Against 76 potentials that were measured, or follow from measured constants, ωB97M-V's values with no outer waters were 0.47 V off on average (83% of their mean size), with a mean error of +0.43. The other methods' average misses were: PBE0-D3(BJ) 0.36, r²SCAN-D4 0.27, LC-ωPBE-D3(BJ) 0.44, CCSD(T) 0.29 (on 12). Between like-charged cases that differ only in the ion or the ligand, the 104 changes were off by 29% of their measured mean size, and 99% of the 83 of 0.2 V or more had the right sign. Within one oxidation state, the 46 changes were off by 18% of their measured mean size, and 100% of the 35 of 0.2 V or more had the right sign. The check of ωB97M-V, whose marks were 0.3 V, 50% and 85%, was missed."], "members": [{"member": "chloride", "note": "[NiCl₃(H₂O)₃] + e⁻ ⇌ [NiCl₃(H₂O)₃]⁻. Its record lists a doubt.", "ωB97M-V": 2.29, "PBE0-D3(BJ)": 1.94, "r²SCAN-D4": 1.4, "LC-ωPBE-D3(BJ)": 2.04}, {"member": "fluoride", "note": "[NiF₃(H₂O)₃] + e⁻ ⇌ [NiF₃(H₂O)₃]⁻.", "ωB97M-V": 2.03, "PBE0-D3(BJ)": 1.77, "r²SCAN-D4": 1.13, "LC-ωPBE-D3(BJ)": 1.8}, {"member": "peroxide", "note": "[Ni(HO₂)(H₂O₂)(O₂)(H₂O)₃] + e⁻ ⇌ [Ni(HO₂)₃(H₂O)₃]⁻. For [Ni(HO₂)(H₂O₂)(O₂)(H₂O)₃]: Its O₂ has a spin population of 1.1 in ωB97M-V, and so is largely a radical. The centre's oxidation state is only formal. Its record lists a doubt.", "ωB97M-V": 0.26, "PBE0-D3(BJ)": 0.0, "r²SCAN-D4": 0.03, "LC-ωPBE-D3(BJ)": -0.02}], "agreement": {"margin": 0.05, "all methods": {"on_each_member's_sign": {"agree": 2, "disagree": 0, "too_close_to_tell": 1}, "on_each_pair's_order": {"agree": 3, "disagree": 0}}, "PBE0-D3(BJ) against ωB97M-V": {"on_each_member's_sign": {"agree": 2, "disagree": 0, "too_close_to_tell": 1}, "on_each_pair's_order": {"agree": 3, "disagree": 0}, "mean_difference": -0.29, "mean_absolute_difference_as_percent_of_the_mean_size": 19.0, "mean_absolute_difference_in_changes_between_members_as_percent_of_their_mean_size": 4.4}, "r²SCAN-D4 against ωB97M-V": {"on_each_member's_sign": {"agree": 2, "disagree": 0, "too_close_to_tell": 1}, "on_each_pair's_order": {"agree": 3, "disagree": 0}, "mean_difference": -0.673, "mean_absolute_difference_as_percent_of_the_mean_size": 44.1, "mean_absolute_difference_in_changes_between_members_as_percent_of_their_mean_size": 33.0}, "LC-ωPBE-D3(BJ) against ωB97M-V": {"on_each_member's_sign": {"agree": 2, "disagree": 0, "too_close_to_tell": 1}, "on_each_pair's_order": {"agree": 3, "disagree": 0}, "mean_difference": -0.253, "mean_absolute_difference_as_percent_of_the_mean_size": 16.6, "mean_absolute_difference_in_changes_between_members_as_percent_of_their_mean_size": 2.5}}}]}